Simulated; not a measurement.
{"formula": "AuI", "space_group": "P4_2/ncm", "property": "spin–orbit splittings at the band edges", "method": {"name": "r²SCAN with spin–orbit coupling", "program": "dft", "known_error": "In our tests on 11 semiconductors with no atom heavier than tellurium, r²SCAN's split-off energies were typically 5% under the measured ones (in Carrier and Wei, arXiv:cond-mat/0403409), while its gaps are usually too narrow, and its spin splittings have had only one test against measurement (Sakano et al., arXiv:1205.3005)."}, "notes": ["The bands, and so the gap, were made self-consistent with spin–orbit coupling, with no atom moved.", "The crystal has an inversion, which with time reversal keeps every level twofold, so no band's spins are split.", "Coordinates of k are in the reciprocal axes of the conventional cell.", "The remaining notes are on the crystal's structure and ground state.", "In our tests on compounds of Rh, Ir, Pd, Pt or Au with oxygen or a halogen, the gap in r²SCAN+rVV10 was typically 30 to 50% narrower than HSE06's, which may itself be too wide.", "With spin–orbit coupling a gap in r²SCAN+rVV10 is usually too narrow, so it needn't be nearer the real one than the gap without."], "values": {"r²SCAN_gap_without_the_coupling_eV": 1.61, "r²SCAN_gap_with_the_coupling_eV": 1.4, "valence_top_at": "Γ", "conduction_bottom_at": "near k = (0.46, 0, 0)", "valence_spin_splitting_meV": 0, "valence_spin_splitting_coefficient_α_eV_Å": 0, "conduction_spin_splitting_meV": 0, "conduction_spin_splitting_coefficient_α_eV_Å": 0}, "structure": {"origin_choice": 2, "cell": {"a": 4.249, "c": 14.137}, "sites": [["Au", "4c", 0, 0, 0.5], ["I", "4e", 0.25, 0.25, 0.1528]], "relaxed_in": "r²SCAN+rVV10", "starting_structure": "a measured one from the Crystallography Open Database"}, "ground_state": {"method": "r²SCAN+rVV10", "program": "dft", "energy_above_hull_meV_per_atom": 4, "magnetic_order": "none"}, "notes_on_the_results": {"notes": ["Without the coupling, neither edge is a threefold level that lies clear of the other bands, so no split-off energy is given."]}, "run_times": {"this_property": ["r²SCAN single point, 2 runs (8 atoms): 6 s (32 k-points) and 11 s (144 k-points) on 4 vCPUs (AMD EPYC).", "r²SCAN single point with band energies, 3 runs (8 atoms, 32 k-points): from 8 s (bands at 7 k-points) to 12 s (bands at 42 k-points) on 4 vCPUs (AMD EPYC), summing to 30 s.", "r²SCAN+SOC single point with band energies (8 atoms, 32 k-points, with a search for the band edges over many further k-points): 10 s on 16 vCPUs (AMD EPYC).", "Together these used 5.8 vCPU-minutes."]}}